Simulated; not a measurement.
{"formula": "Rb3BAs2", "space_group": "C2/c", "property": "vacancy", "of": {"defect": "As vacancy", "charge": 0}, "method": {"name": "r²SCAN+rVV10 supercell, relaxed in a fixed cell", "program": "our DFT code", "known_error": "In 25 pure metals the vacancy's energy was 0.3 eV from the measured one on average and up to 1.1 eV off, and five vacancies other than O's in compounds with a gap were 0.2 to 1.1 eV too low; no alloy or metallic compound was checked, and of magnetic compounds only two oxides, whose O vacancies were 0.3 and 0.9 eV too high."}, "notes": ["It is in a supercell of 60 atoms that repeats every 13.1 Å.", "In the compound the chemical potential of As is at most its element's, and wherever it is lower, the vacancy costs less by as much.", "Only the neutral defect was calculated, though in a crystal with a gap a charged one may cost less.", "The remaining notes are on the crystal's structure and ground state.", "The gap in r²SCAN+rVV10 is typically 20 to 30% too narrow, by our tests."], "values": {"formation_energy_with_its_atom_put_in_its_element_eV": 3.67, "the_same_with_no_atom_moved_eV": 3.95, "element_as": "grey As (space group R-3m)", "change_of_net_moment_muB": 1.0}, "structure": {"cell": {"a": 9.693, "b": 9.356, "c": 9.621, "beta": 111.25}, "sites": [["Rb", "4e", 0, 0.1502, 0.25], ["Rb", "8f", 0.2058, 0.447, 0.9833], ["B", "4e", 0, 0.7833, 0.25], ["As", "8f", 0.126, 0.2201, 0.6421]], "relaxed_in": "r²SCAN+rVV10", "starting_structure": "a calculated one from the Materials Project"}, "ground_state": {"method": "r²SCAN+rVV10", "program": "our DFT code", "energy_above_hull_meV_per_atom": 0, "magnetic_order": "none"}, "repeats": [{"of": "a vacancy", "report": ["Vacancy of As, by VASP in r²SCAN+rVV10, with the atoms where our DFT code left them: 3.65 eV, against grey As (space group R-3m). It has a moment of 1.00 μB.", "It ran on the relaxation's k-points, where it gave 3.64 eV, and takes the first calculation's correction for finer ones. Its own bands weren't checked for crowding by electrons or holes.", "The repeat keeps the first calculation's atoms and supercell, so it doesn't show whether a lower form was missed, or test the supercell's size. In so small a cell, the energy can still lie 0.5 eV from a lone defect's."]}], "notes_on_the_results": {"notes": ["Relaxing moves the nearest atom, B, by 0.63 Å inwards. One further As atom moves by 0.6 Å.", "The crystal's gap in r²SCAN+rVV10 is 1.81 eV, and the vacancy leaves 1.0 electrons in levels about 0.1 eV under the conduction band. In so small a cell, the vacancy's energy can lie 0.5 eV from a lone one's.", "A learned potential (PET-OMat) gave DFT its first guess, and found no other low minimum by pushing the atoms around this vacancy. From the undistorted crystal, DFT reached the same energy."]}, "run_times": {"this_property": ["The learned potential PET-OMat, relaxations of a supercell with a vacancy (59 atoms, 1 defect position): 2.2 min on 16 vCPUs (Intel Xeon).", "Our DFT code, r²SCAN+rVV10 relaxation in a fixed cell, 5 runs (4 k-points): from 21 s (59 atoms, 6 steps) to 83 s (59 atoms, spin-polarised, 5 steps) on 16 vCPUs, summing to 4.5 min.", "Our DFT code, r²SCAN+rVV10 single point, 6 runs (59 atoms, spin-polarised): from 24 s to 92 s (both of those: 4 k-points) on 16 vCPUs, summing to 6.7 min.", "Our DFT code, r²SCAN+rVV10 single point, 2 runs (12 atoms): 16 s (20 k-points) and 24 s (40 k-points) on 4 vCPUs (Intel Xeon).", "Together these used 3.6 vCPU-hours.", "Its runs, timed or not, include those on the perfect crystal, but not any shared ones behind its element's energy."]}}